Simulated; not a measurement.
{"formula": "MgMn2AuN", "space_group": "P4/mmm", "property": "relaxed structure and formation energy", "method": {"name": "r²SCAN", "program": "dft", "known_error": "On magnetic metals in our tests, it missed measured formation enthalpies by 0.08 eV per atom and volumes by 2% on average. Its competing phases and elements may have used any of our builds. Put on one zero, their energies agreed within 0.13 meV per atom in nine of ten, but about one magnetic run in fifty ended in another state."}, "notes": ["A learned potential took the relaxation's first steps, and DFT finished it. No distortion of lower symmetry was looked for, except any that an order of spins or orbitals brings, so the crystal may be unstable against one.", "The values with spin–orbit coupling rest on a further run, with no atom moved and the spins started along c. All the others leave it out.", "The hull is built from a list of measured and predicted phases of these elements, in the same method. Most of those were relaxed by a learned potential and then loosely by DFT, which in a few left the potential's cell as it was.", "In our tests the cohesive energies of 22 transition metals missed by 0.4 eV per atom on average, and a compound carries its elements' errors in proportion.", "The states at the Fermi level are averaged over about 0.1 eV.", "Our list of phases has no other structure of this formula, so none was compared.", "r²SCAN can give a metal moments that are too large, or that the real one lacks, and can choose the wrong order.", "r²SCAN's large moments on Mn made several metals' volumes over 5% too large in our tests."], "values": {"formation_energy_eV_per_atom": -0.566, "energy_above_hull_meV_per_atom": 29, "cohesive_energy_eV_per_atom": 3.84, "band_gap_eV": 0.0, "states_at_fermi_level_per_eV_per_atom": 0.35, "unenhanced_sommerfeld_coefficient_mJ_per_K2_per_mol_of_atoms": 0.83, "density_g_per_cm3": 8.31, "volume_Å3_per_atom": 13.8, "magnetic_order": "antiferromagnetic", "kind_of_order_is_decided_in_this_method": true, "net_moment_μB_per_formula_unit": 0.0, "formation_energy_with_spin_orbit_eV_per_atom": -0.576, "band_gap_with_spin_orbit_eV": 0.0, "states_at_fermi_level_with_spin_orbit_per_eV_per_atom": 0.33, "dimensions_of_bonding": 3, "is_polar": false, "nearest_neighbours_Å": {"Mn–N": 2.01, "Mg–N": 2.14, "Mg–Au": 2.84}, "neighbours": {"Mg": "2 N at 2.14 Å (180° apart), 4 Au at 2.84 Å and 8 Mn at 2.93 Å", "Mn": "2 N at 2.01 Å (180° apart), 4 Mn at 2.84 Å, 4 Mg at 2.93 Å and 4 Au at 2.93 Å", "Au": "4 Mg at 2.84 Å and 8 Mn at 2.93 Å [cuboctahedron]", "N": "4 Mn at 2.01 Å and 2 Mg at 2.14 Å [NMn₄Mg₂ octahedron]"}, "lowest_mixture_of_other_formulas": [{"formula": "Mn3AuN", "space_group": "Pm-3m", "share_of_atoms": 0.5, "formation_energy_eV_per_atom": -0.504, "structure_is_from": "the Materials Project"}, {"formula": "Mg3N2", "space_group": "Ia-3", "share_of_atoms": 0.25, "formation_energy_eV_per_atom": -0.922, "structure_is_from": "the Materials Project"}, {"formula": "Mn2Au", "space_group": "I4/mmm", "share_of_atoms": 0.15, "formation_energy_eV_per_atom": -0.344, "structure_is_from": "the Materials Project"}, {"formula": "MgAu", "space_group": "Pm-3m", "share_of_atoms": 0.1, "formation_energy_eV_per_atom": -0.61, "structure_is_from": "the Materials Project"}], "energy_above_that_mixture_meV_per_atom": 29}, "structure": {"cell": {"a": 4.015, "c": 4.28}, "sites": [["Mg", "1a", 0, 0, 0], ["Mn", "2e", 0, 0.5, 0.5], ["Au", "1c", 0.5, 0.5, 0], ["N", "1b", 0, 0, 0.5]], "relaxed_in": "r²SCAN", "before_relaxation": {"source": "a calculated one from the Alexandria database", "space_group": "P4/mmm", "cell": {"a": 3.977, "c": 4.25}, "sites": [["Mg", "1a", 0, 0, 0], ["Mn", "2e", 0, 0.5, 0.5], ["Au", "1c", 0.5, 0.5, 0], ["N", "1b", 0, 0, 0.5]]}}, "notes_on_the_results": {"notes": ["The formation energy is relative to hcp Mg, antiferromagnetic δ-Mn (lower in r²SCAN than its usual form), fcc Au and N₂ molecules."]}, "run_times": {"relaxation_and_ground_state": ["The learned potential PET-OMat, first guess at the structure, which DFT may not use (5 atoms): 7 s on 4 vCPUs (Intel Xeon).", "r²SCAN single point, 11 runs (spin-polarised): from 5 s (5 atoms, 128 k-points) to 30 s (5 atoms, 1,152 k-points) on 4 vCPUs (Intel Xeon), summing to 3.5 min.", "r²SCAN single point, 2 runs (20 atoms, spin-polarised, light settings): 12 s (192 k-points) and 21 s (160 k-points) on 16 vCPUs.", "r²SCAN relaxation (5 atoms, 588 k-points, spin-polarised, 6 steps): 21 s on 4 vCPUs (Intel Xeon).", "r²SCAN relaxation, 3 runs (spin-polarised): from 12 s (5 atoms, 588 k-points, 6 steps) to 18 s (10 atoms, 7×7×7 k-mesh, 5 steps) on 16 vCPUs (AMD EPYC), summing to 45 s.", "r²SCAN single point with band energies (5 atoms, 1,152 k-points, bands at 506 k-points, spin-polarised): 12 s on 16 vCPUs (AMD EPYC).", "r²SCAN single point with density of states (5 atoms, 250 k-points, 2,000-point k-mesh for the density of states, spin-polarised): 17 s on 4 vCPUs (Intel Xeon).", "r²SCAN+SOC single point with density of states (5 atoms, 250 k-points, 2,000-point k-mesh for the density of states): 13 s on 16 vCPUs (AMD EPYC).", "Together these used 44 vCPU-minutes."]}}